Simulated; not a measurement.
{"formula": "CaYMn4Ge4", "space_group": "P4/mmm", "property": "magnetic ground state among collinear orders", "method": {"name": "r²SCAN", "program": "dft", "known_error": "On metals of V to Ni other than oxides and halides in our tests, it told rightly whether a magnet has a net moment or is an antiferromagnet in 82 of 96, made strong magnets' net moments 14% too large on average, and gave moments to 13 of 22 that have no magnetic order. Its competing phases and elements may have used one too. Put on one zero, their energies agreed within 0.13 meV per atom in nine of ten, but about one magnetic run in fifty ended in another state."}, "notes": ["The moments are spins alone, and a site's is that within a sphere whose radius is about 0.4 of its atom's shortest bond.", "r²SCAN can give a metal moments that are too large, or that the real one lacks, and can choose the wrong order.", "r²SCAN's large moments on Mn made several metals' volumes over 5% too large in our tests."], "caution": "Some of these results are doubtful; see the notes after them.", "structure": {"cell": {"a": 4.118, "c": 10.899}, "sites": [["Ca", "1a", 0, 0, 0], ["Y", "1d", 0.5, 0.5, 0.5], ["Mn", "4i", 0, 0.5, 0.2553], ["Ge", "2g", 0, 0, 0.3864], ["Ge", "2h", 0.5, 0.5, 0.1207]], "relaxed_in": "r²SCAN", "starting_structure": "a calculated one, made by putting other elements into a structure from the Materials Project or the Crystallography Open Database and relaxing it with the learned potential PET-OMat"}, "values": {"magnetic_order": "antiferromagnetic", "kind_of_order_is_decided_in_this_method": true, "net_moment_μB_per_formula_unit": 0.0, "site_moments_μB": {"Mn": [3.57, -3.57]}, "list_of_orders": [{"order": "spins opposed in all of the Mn–Mn pairs at 2.93 Å, all at 5.47 Å and all at 5.52 Å", "energy_meV_per_magnetic_atom": -102}, {"order": "the ground state's order (spins opposed in all of the Mn–Mn pairs at 2.93 Å, all at 5.47 Å and none at 5.52 Å)", "energy_meV_per_magnetic_atom": -101}, {"order": "spins opposed in all of the Mn–Mn pairs at 2.93 Å, none at 5.47 Å and all at 5.52 Å", "energy_meV_per_magnetic_atom": -85}, {"order": "spins opposed in all of the Mn–Mn pairs at 2.93 Å, none at 5.47 Å and none at 5.52 Å", "energy_meV_per_magnetic_atom": -55}, {"order": "parallel spins", "energy_meV_per_magnetic_atom": 0}]}, "ground_state": {"method": "r²SCAN", "program": "dft", "energy_above_hull_meV_per_atom": 1}, "notes_on_the_results": {"notes": ["By their coarse meshes of k-points, the list's energies can be several meV off.", "Spins are opposed in all of the Mn–Mn pairs at 2.91 Å and in none at 4.12 Å.", "This is the lowest state found from 13 collinear starts. The list's distances and energies, per Mn, are from rougher runs with fewer k-points, on the structure relaxed from parallel spins. With the two compared states relaxed and with the full k-points, this state lies 120 meV per Mn below parallel spins. The order that is lowest in the list ends 3.3 meV per Mn above this one. The list leaves out further states, from −44 up."]}}